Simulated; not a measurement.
{"material": "AlN with Be on 25% of the cation sites and Ge on 25% of the cation sites, stress-free", "series": ["AlN with 12 Be on cation sites and 12 X on cation sites, in a cell of 48 formula units, stress-free: the element X changes", "AlN with n Be on cation sites and n Ge on cation sites, in a cell of 48 formula units, stress-free: the number n changes", "AlN with 12 X on cation sites and 12 Ge on cation sites, in a cell of 48 formula units, stress-free: the element X changes"], "method": "Plane-wave PAW DFT in our DFT code, with static nuclei, in a neutral periodic cell of 48 formula units, Al24Be12Ge12N48. Structures were searched with the learned potential PET-MAD, which also proposed the steps, and relaxed on r²SCAN+rVV10's forces at the k-point (¼, ¼, ¼). Values in r²SCAN, PBEsol and LDA are each relaxed again in that functional, on its own lattice, and HSE06's are single points on the r²SCAN+rVV10 structures. Energies, gaps and charges are taken on four k-points that include Γ, after a search for lower electronic states, which also tries spin in the main method, and in the others if the gap is narrow. A gap is between the last filled and the first empty level there, a defect's included. The smooth cutoff is centred at 570 eV, or 510 eV in HSE06. The cell's size and c/a are free, and it keeps its hexagonal or cubic shape. The cations are in one fixed quasi-random arrangement. Coordinations are Hoppe's effective ones, with their weighted bond lengths. The layered structure is the wurtzite's own cell, relaxed with each column's mean buckling held at zero, so it needn't be a minimum. Rock salt and zinc blende have a quasi-random arrangement of their own. Two cells' levels are lined up by the mean electrostatic potential at their N atoms. There is no vibrational, surface or interface energy.", "known_errors": ["The checks against measurements give mean differences, for r²SCAN+rVV10 unless another method is named. Our marks were set beforehand. A value's is in brackets, and changes between compositions or stresses have to be within 50% of their size, with 80% going the right way.", "The lattice constant a, against AlScN and GaScN films: 0.8% off on 13 values (mark 1%); the changes are 31% off; 9 of 9 go the right way. This met our marks.", "The ratio c/a, against AlScN, AlBN, GaScN and ZnMgO films: 0.9% off on 20 values (mark 1.5%); the changes are 33% off; 12 of 12 go the right way. This met our marks.", "The HSE06 gap, against AlScN, AlBN, AlYN and ZnMgO films: 12% off on 13 values (mark 10%); the changes are 39% off; 7 of 8 go the right way. This missed our marks.", "The dopant's share past which rock salt is lower than wurtzite, against where it first appears in films: 33% off on 4 values (mark 25%). This missed our marks. It's 49% against 35 to 40% in AlScN, 37% against 58% in ZnMgO, and 19% against 30% in AlCrN.", "Other dopants weren't checked, nor the effects of vacancies or strain.", "VASP's r²SCAN+rVV10 differs by 1% on 7 energies (of 339 meV per formula unit on average).", "In undoped crystals, on 33 energies (of 350 meV per formula unit on average), the differences from the RPA are 3% for r²SCAN+rVV10, 5% for r²SCAN, 9% for PBEsol, 6% for LDA and 4% for HSE06.", "A doped cell's stress-free phases are searched twice, the second time harder. So a lower form may remain.", "Another quasi-random arrangement of the dopants changed 36 energies between phases by 5% on average, and 27 meV per formula unit at most."], "energy_over_the_wurtzite_phase_meV_per_formula_unit": {"layered hexagonal (held flat)": {"r²SCAN+rVV10": 376.6, "r²SCAN": 381.7, "PBEsol": 342.0, "LDA": 349.3, "HSE06": 373.9, "methods_agree_on_the_sign": "yes"}, "rock salt": {"r²SCAN+rVV10": 593.2, "r²SCAN": 626.9, "PBEsol": 503.4, "LDA": 501.2, "HSE06": 596.8, "methods_agree_on_the_sign": "yes"}, "zinc blende": {"r²SCAN+rVV10": 15.3, "r²SCAN": 15.6, "PBEsol": 14.8, "LDA": 14.7, "HSE06": 19.2, "methods_agree_on_the_sign": "yes"}}, "lowest_of_these": {"r²SCAN+rVV10": "wurtzite", "r²SCAN": "wurtzite", "PBEsol": "wurtzite", "LDA": "wurtzite", "HSE06": "wurtzite"}, "changes": {"from": "AlN, stress-free", "the layered hexagonal (held flat) phase's energy over the wurtzite phase's, in meV per formula unit": {"r²SCAN+rVV10": 159.2, "r²SCAN": 154.3, "PBEsol": 157.3, "LDA": 168.1, "HSE06": 158.0, "methods_agree_on_the_sign": "yes"}, "the rock salt phase's energy over the wurtzite phase's, in meV per formula unit": {"r²SCAN+rVV10": 292.3, "r²SCAN": 284.7, "PBEsol": 294.7, "LDA": 307.2, "HSE06": 306.4, "methods_agree_on_the_sign": "yes"}, "the zinc blende phase's energy over the wurtzite phase's, in meV per formula unit": {"r²SCAN+rVV10": -32.6, "r²SCAN": -32.7, "PBEsol": -29.7, "LDA": -30.4, "HSE06": -33.1, "methods_agree_on_the_sign": "yes"}, "the wurtzite phase's gap, in eV": {"r²SCAN+rVV10": -1.68, "r²SCAN": -1.69, "PBEsol": -1.5, "LDA": -1.62, "HSE06": -1.54, "methods_agree_on_the_sign": "yes"}, "the wurtzite phase's last filled and first empty levels, in eV": {"HSE06": [1.22, -0.31]}}, "phases": {"wurtzite": {"search": "PET-MAD relaxed 51 starts, of which 51 kept this phase, and r²SCAN+rVV10 refined 2.", "r²SCAN+rVV10": {"a_A": 3.043, "c_A": 4.917, "c_over_a": 1.616, "mean_u": 0.3783, "least_and_most_buckling_of_a_column_A": [0.56, 0.73], "volume_per_cation_site_A3": 19.72, "by_element": {"Al": {"coordination": 3.9, "bond_A": 1.876, "bader_charge_e": 2.5}, "Be": {"coordination": 3.8, "bond_A": 1.794, "bader_charge_e": 1.73}, "Ge": {"coordination": 3.9, "bond_A": 1.861, "bader_charge_e": 2.07}, "N": {"coordination": 3.9, "bond_A": 1.854, "bader_charge_e": -2.2}}}, "r²SCAN": {"a_A": 3.048, "c_A": 4.924}, "PBEsol": {"a_A": 3.049, "c_A": 4.925}, "LDA": {"a_A": 3.024, "c_A": 4.886}, "gap_eV": {"r²SCAN+rVV10": 3.21, "r²SCAN": 3.21, "PBEsol": 2.61, "LDA": 2.8, "HSE06": 4.09}}, "layered hexagonal (held flat)": {"r²SCAN+rVV10": {"a_A": 3.172, "c_A": 4.4, "c_over_a": 1.387, "mean_u": 0.5, "least_and_most_buckling_of_a_column_A": [0.0, 0.0], "volume_per_cation_site_A3": 19.16, "by_element": {"Al": {"coordination": 4.1, "bond_A": 1.904, "bader_charge_e": 2.52}, "Be": {"coordination": 3.1, "bond_A": 1.743, "bader_charge_e": 1.74}, "Ge": {"coordination": 3.9, "bond_A": 1.878, "bader_charge_e": 2.12}, "N": {"coordination": 3.7, "bond_A": 1.858, "bader_charge_e": -2.23}}}, "r²SCAN": {"a_A": 3.172, "c_A": 4.422}, "PBEsol": {"a_A": 3.186, "c_A": 4.384}, "LDA": {"a_A": 3.162, "c_A": 4.34}, "gap_eV": {"r²SCAN+rVV10": 1.48, "r²SCAN": 1.51, "PBEsol": 0.96, "LDA": 0.97, "HSE06": 2.31}, "last_filled_and_first_empty_levels'_shifts_from_the_wurtzite_phase_eV": {"HSE06": [1.39, -0.39]}}, "rock salt": {"search": "PET-MAD relaxed 67 starts, of which 67 kept this phase, and r²SCAN+rVV10 refined 12.", "r²SCAN+rVV10": {"a_A": 4.048, "volume_per_cation_site_A3": 16.58, "by_element": {"Al": {"coordination": 5.9, "bond_A": 2.016, "bader_charge_e": 2.54}, "Ge": {"coordination": 5.8, "bond_A": 1.995, "bader_charge_e": 2.2}, "Be": {"coordination": 3.0, "bond_A": 1.738, "bader_charge_e": 1.74}, "N": {"coordination": 4.9, "bond_A": 1.944, "bader_charge_e": -2.25}}}, "r²SCAN": {"a_A": 4.057}, "PBEsol": {"a_A": 4.052}, "LDA": {"a_A": 4.019}, "gap_eV": {"r²SCAN+rVV10": 2.56, "r²SCAN": 2.55, "PBEsol": 1.93, "LDA": 2.0, "HSE06": 3.31}, "last_filled_and_first_empty_levels'_shifts_from_the_wurtzite_phase_eV": {"HSE06": [0.0, -0.78]}}, "zinc blende": {"search": "PET-MAD relaxed 51 starts, of which 51 kept this phase, and r²SCAN+rVV10 refined 2.", "r²SCAN+rVV10": {"a_A": 4.291, "volume_per_cation_site_A3": 19.75, "by_element": {"Al": {"coordination": 3.9, "bond_A": 1.876, "bader_charge_e": 2.49}, "Ge": {"coordination": 3.9, "bond_A": 1.862, "bader_charge_e": 2.05}, "Be": {"coordination": 3.8, "bond_A": 1.795, "bader_charge_e": 1.73}, "N": {"coordination": 4.0, "bond_A": 1.856, "bader_charge_e": -2.19}}}, "r²SCAN": {"a_A": 4.297}, "PBEsol": {"a_A": 4.298}, "LDA": {"a_A": 4.263}, "gap_eV": {"r²SCAN+rVV10": 3.06, "r²SCAN": 3.11, "PBEsol": 2.45, "LDA": 2.47, "HSE06": 3.76}, "last_filled_and_first_empty_levels'_shifts_from_the_wurtzite_phase_eV": {"HSE06": [-0.22, -0.55]}}}, "r²SCAN+rVV10_structure_of_the_wurtzite_phase": {"cell_A": [[9.13, 0.0, 0.0], [0.0, 10.543, 0.0], [0.0, 0.0, 9.834]], "fractional_positions": {"Al": "0.0068 0.9994 0.0055; 0.1689 0.2473 0.0058; 0.0068 0.0014 0.4943; 0.1709 0.2435 0.4981; 0.0109 0.1634 0.7482; 0.1775 0.4135 0.7515; 0.0016 0.6714 0.2470; 0.0071 0.4993 0.5025; 0.0064 0.6690 0.7499; 0.3180 0.1581 0.2488; 0.4888 0.4130 0.2452; 0.4898 0.2427 0.5113; 0.4875 0.9253 0.2449; 0.4825 0.9271 0.7530; 0.8355 0.2422 0.9971; 0.6653 0.9987 0.4994; 0.8392 0.2444 0.5007; 0.6601 0.1693 0.7506; 0.8344 0.4143 0.7483; 0.6603 0.4986 0.9905; 0.8405 0.9243 0.2448; 0.6627 0.4941 0.5096; 0.8365 0.7552 0.5010; 0.6637 0.6644 0.7522", "Be": "0.0162 0.1609 0.2547; 0.1705 0.4068 0.2501; 0.1695 0.9306 0.2494; 0.1782 0.9253 0.7503; 0.3300 0.0017 0.0019; 0.3241 0.0071 0.5106; 0.3291 0.1614 0.7469; 0.4952 0.4119 0.7535; 0.3335 0.4969 0.9969; 0.3337 0.6641 0.7493; 0.6639 0.9970 0.9999; 0.8290 0.7574 0.0003", "Ge": "0.0077 0.5002 0.0003; 0.1728 0.7590 0.9911; 0.1675 0.7644 0.5093; 0.4914 0.2446 0.9862; 0.4998 0.7563 0.9878; 0.3261 0.6595 0.2408; 0.3330 0.4938 0.5090; 0.4982 0.7588 0.5076; 0.6640 0.1631 0.2471; 0.8389 0.4118 0.2508; 0.6705 0.6681 0.2466; 0.8356 0.9196 0.7595", "N": "0.0089 0.0037 0.1947; 0.1593 0.2556 0.1951; 0.0015 0.1670 0.4336; 0.1709 0.4180 0.4339; 0.0029 0.9938 0.6890; 0.1732 0.2499 0.6882; 0.0021 0.1655 0.9381; 0.1731 0.4205 0.9425; 0.0024 0.4993 0.1925; 0.1688 0.7530 0.1856; 0.0043 0.6690 0.4393; 0.1753 0.9188 0.4325; 0.0031 0.5005 0.6915; 0.1764 0.7506 0.6937; 0.9977 0.6704 0.9438; 0.1731 0.9197 0.9313; 0.3230 0.9960 0.1802; 0.4972 0.2467 0.1853; 0.3346 0.1583 0.4373; 0.4979 0.4153 0.4367; 0.3233 0.0061 0.6838; 0.4946 0.2546 0.6972; 0.3293 0.1587 0.9362; 0.4915 0.4163 0.9390; 0.3254 0.4970 0.1838; 0.4987 0.7473 0.1878; 0.3342 0.6665 0.4365; 0.4972 0.9163 0.4372; 0.3417 0.5058 0.6928; 0.4950 0.7500 0.6928; 0.3354 0.6620 0.9362; 0.5005 0.9223 0.9445; 0.6648 0.9996 0.1853; 0.8324 0.2482 0.1902; 0.6645 0.1682 0.4377; 0.8342 0.4182 0.4394; 0.6658 0.9983 0.6900; 0.8349 0.2471 0.6902; 0.6650 0.1609 0.9424; 0.8367 0.4172 0.9430; 0.6667 0.4987 0.1898; 0.8316 0.7511 0.1852; 0.6644 0.6654 0.4394; 0.8331 0.9174 0.4372; 0.6644 0.4976 0.6956; 0.8329 0.7506 0.6906; 0.6702 0.6702 0.9437; 0.8294 0.9141 0.9476"}}, "run_times": ["one phase's search with PET-MAD, and its r²SCAN+rVV10 relaxations in our DFT code, 6 runs (96 atoms): 84 to 718 s each on 8 vCPUs (AMD EPYC 9755, Intel Xeon).", "one route's r²SCAN+rVV10 relaxations and elastic bands in our DFT code, with starts and steps from PET-MAD (96 atoms): 1,035 s on 8 vCPUs (Intel Xeon 6975P-C).", "r²SCAN+rVV10 single points in our DFT code, with a search for lower electronic states and Bader charges (96 atoms): 386 s on 8 vCPUs (AMD EPYC 9755).", "the phases, bands and saddle relaxed again in r²SCAN, in our DFT code, with steps from PET-MAD (96 atoms): 596 s on 8 vCPUs (AMD EPYC 9755).", "r²SCAN single points in our DFT code, with a search for lower electronic states (96 atoms): 124 s on 8 vCPUs (AMD EPYC 9755).", "the phases, bands and saddle relaxed again in PBEsol, in our DFT code, with steps from PET-MAD (96 atoms): 333 s on 8 vCPUs (AMD EPYC 9755).", "PBEsol single points in our DFT code, with a search for lower electronic states (96 atoms): 59 s on 8 vCPUs (AMD EPYC 9755).", "the phases, bands and saddle relaxed again in LDA, in our DFT code, with steps from PET-MAD (96 atoms): 444 s on 8 vCPUs (AMD EPYC 9755).", "LDA single points in our DFT code, with a search for lower electronic states (96 atoms): 52 s on 8 vCPUs (AMD EPYC 9755).", "HSE06 single points in our DFT code, with a search for lower electronic states (96 atoms): 36 s on one H100."]}